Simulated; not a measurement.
{"formula": "Y3AuN", "space_group": "Pm-3m", "property": "magnetic ground state among collinear orders", "method": {"name": "r²SCAN", "program": "dft", "known_error": "On metals with no moment on V to Ni or in an f shell in our tests, it told rightly whether a magnet has a net moment or is an antiferromagnet in 4 of 7, gave moments to 7 of 18 that have no magnetic order, and made weak magnets' moments several times too large. Its competing phases and elements may have used any of our builds. Put on one zero, their energies agreed within 0.13 meV per atom in nine of ten, but about one magnetic run in fifty ended in another state."}, "notes": ["The moments are spins alone, and a site's is that within a sphere whose radius is about 0.4 of its atom's shortest bond.", "The values with spin–orbit coupling rest on a further run, with no atom moved and the spins started along c. All the others leave it out."], "caution": "Some of these results are doubtful; see the notes after them.", "structure": {"cell": {"a": 4.743}, "sites": [["Y", "3c", 0, 0.5, 0.5], ["Au", "1a", 0, 0, 0], ["N", "1b", 0.5, 0.5, 0.5]], "relaxed_in": "r²SCAN", "starting_structure": "a calculated one from the Alexandria database"}, "values": {"magnetic_order": "ferromagnetic", "kind_of_order_is_decided_in_this_method": false, "net_moment_μB_per_formula_unit": 1.02, "magnetisation_T": 0.11, "site_moments_μB": {"Y": 0.07, "Au": 0.1}, "spin_polarisation_at_fermi_level_percent": -46, "with_spin_orbit": {"net_spin_moment_μB_per_formula_unit": 0.71}, "without_it_on_the_same_k_points": {"net_spin_moment_μB_per_formula_unit": 0.85}, "list_of_orders": [{"order": "parallel spins", "energy_meV_per_magnetic_atom": 0}, {"order": "no moments", "energy_meV_per_magnetic_atom": 3.5}]}, "ground_state": {"method": "r²SCAN", "program": "dft", "energy_above_hull_meV_per_atom": 105}, "notes_on_the_results": {"notes": ["By their coarse meshes of k-points, the list's energies can be several meV off.", "The polarisation is averaged over about 0.1 eV, and is negative since it favours the minority spin.", "The magnetic order is undecided, since the lowest states are too close to rank with confidence. One of them has no moments, and the values are for another. The pairs that N bridges at over 140° are Y–N–Y at 4.74 Å (180°). DFT often gives a metal weak moments that the real one lacks, so this one's may not be real.", "This is the lowest state found from six collinear starts. The list's distances and energies, per Y or Au atom, are from rougher runs with fewer k-points, on the structure relaxed from parallel spins. With the full k-points, and relaxed only where that promised a gain, the best other state lies 3.9 meV per Y or Au atom higher."]}}